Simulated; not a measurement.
{"formula": "NbON", "space_group": "C2/m", "property": "electric field gradients and quadrupole couplings", "method": {"name": "r²SCAN", "program": "dft", "known_error": "In our tests on 74 crystals, 83 quadrupole couplings of various elements lay typically 10% from the measured ones, and within 25% four times in five, though small ones can be far off."}, "notes": ["The gradients are for atoms at rest. Vzz is the tensor's principal value of largest size. A coupling is the size of eQVzz/h, for the isotope's tabulated quadrupole moment Q (Stone, IAEA, INDC(NDS)-0833, 2021). A site's number counts its element's sites in the structure's order.", "The remaining notes are on the crystal's structure and ground state.", "The gap in r²SCAN is typically 20 to 30% too narrow, by our tests."], "caution": "Some of these results are doubtful; see the notes after them.", "structure": {"cell": {"a": 12.651, "b": 3.953, "c": 6.713, "beta": 106.41}, "sites": [["Nb", "4i", 0.1014, 0, 0.2184], ["Nb", "4i", 0.2098, 0, 0.7966], ["O", "4i", 0.0572, 0, 0.8767], ["O", "4i", 0.1242, 0, 0.513], ["N", "4i", 0.2572, 0, 0.1426], ["N", "4i", 0.3604, 0, 0.7657]], "relaxed_in": "r²SCAN", "starting_structure": "a calculated one from the Materials Project"}, "values": {"sites": {"Nb1": {"Vzz_1e21_V_per_m2": -4.6, "asymmetry": 0.95, "Vzz_axis": "along b", "isotope": "93Nb", "quadrupole_coupling_size_MHz": 35.6, "highest_NQR_line_MHz": 5.47}, "Nb2": {"Vzz_1e21_V_per_m2": 2.61, "asymmetry": 0.61, "Vzz_axis": "at 63° to its shortest bond (to O)", "isotope": "93Nb", "quadrupole_coupling_size_MHz": 20.2, "highest_NQR_line_MHz": 3.27}, "O1": {"Vzz_1e21_V_per_m2": 1.67, "asymmetry": 0.81, "isotope": "17O", "quadrupole_coupling_size_MHz": 1.04, "highest_NQR_line_MHz": 0.283}, "O2": {"Vzz_1e21_V_per_m2": 1.58, "asymmetry": 0.31, "isotope": "17O", "quadrupole_coupling_size_MHz": 0.975, "highest_NQR_line_MHz": 0.287}, "N1": {"Vzz_1e21_V_per_m2": 1.29, "asymmetry": 0.02, "isotope": "14N", "quadrupole_coupling_size_MHz": 0.636, "highest_NQR_line_MHz": 0.48}, "N2": {"Vzz_1e21_V_per_m2": -2.42, "asymmetry": 0.31, "isotope": "14N", "quadrupole_coupling_size_MHz": 1.2, "highest_NQR_line_MHz": 0.991}}}, "ground_state": {"method": "r²SCAN", "program": "dft", "energy_above_hull_meV_per_atom": 84, "magnetic_order": "none"}, "notes_on_the_results": {"notes": ["By Löwdin's projections, Nb1's d orbitals hold 3.14 electrons, and dxy + dx²−y² − (dxz + dyz)/2 − dz² is −0.13, with z along the axis of Vzz; Nb2's d orbitals hold 3.21 electrons, and dxy + dx²−y² − (dxz + dyz)/2 − dz² is +0.02, with z along the axis of Vzz. These counts move charge from anions to cations, so they compare only between sites with like neighbours, and to about 0.03 electron. A positive imbalance makes Vzz more positive, but uneven p orbitals, which aren't counted, often outweigh it.", "Where the asymmetry is near 1, Vzz's sign and axis say little.", "The remaining notes are on the crystal's structure and ground state.", "The crystal lies 84 meV per atom above another structure of this formula, a measured one (COD 1525453) in space group P2_1/c."]}, "run_times": {"this_property": ["r²SCAN single point with electric field gradients (12 atoms, 240 k-points): 26 s on 4 vCPUs (Intel Xeon).", "r²SCAN single point (12 atoms, 240 k-points): 28 s on 4 vCPUs (Intel Xeon).", "Together these used 3.6 vCPU-minutes."]}}